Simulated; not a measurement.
{"formula": "Fe4(PO4)3", "space_group": "Cc", "property": "band gap and magnetic moments under pressure", "method": {"name": "r²SCAN+U (U = 2.5 eV on Fe), from cells of slightly less and more volume with the shape and atoms relaxed, at 0 K", "program": "dft", "known_error": "In our tests of r²SCAN on nine mostly stiff crystals without moments, the gap's dE/d ln V was on average 1.0 eV from the measured one and its dE/dP 7 meV per GPa, though a soft crystal's error per GPa can be many times that, and those tests say nothing of a magnet's slopes."}, "notes": ["The remaining notes are on the crystal's structure and ground state.", "In our tests on oxides, the gap in r²SCAN with a U missed measured ones by 0.5 eV on average, and was about as often too wide as too narrow.", "r²SCAN+U can choose the wrong magnetic order, or give one to a crystal that really has none."], "structure": {"cell": {"a": 12.088, "b": 12.665, "c": 6.497, "beta": 115.03}, "sites": [["Fe", "4a", 0, 0.0037, 0], ["Fe", "4a", 0.0038, 0.2553, 0.0102], ["Fe", "4a", 0.2171, 0.3543, 0.8828], ["Fe", "4a", 0.2919, 0.154, 0.6472], ["P", "4a", 0.0076, 0.2101, 0.513], ["P", "4a", 0.2447, 0.3811, 0.3954], ["P", "4a", 0.2676, 0.1078, 0.135], ["O", "4a", 0.0491, 0.2756, 0.7284], ["O", "4a", 0.1074, 0.1303, 0.5141], ["O", "4a", 0.1293, 0.1074, 0.0755], ["O", "4a", 0.1655, 0.3357, 0.1585], ["O", "4a", 0.21, 0.4916, 0.4278], ["O", "4a", 0.2341, 0.3072, 0.5765], ["O", "4a", 0.2877, 0.1741, 0.9546], ["O", "4a", 0.3143, 0.0045, 0.6451], ["O", "4a", 0.3351, 0.161, 0.3703], ["O", "4a", 0.3821, 0.3792, 0.4329], ["O", "4a", 0.409, 0.3716, 1.0014], ["O", "4a", 0.4642, 0.2193, 0.8009]], "relaxed_in": "r²SCAN+U (U = 2.5 eV on Fe)", "starting_structure": "a calculated one from the Materials Project"}, "values": {"gap_slope_with_pressure_meV_per_GPa": -8.4, "gap_slope_with_log_volume_eV": 1.02, "least_direct_gap_slope_with_log_volume_eV": 1.01, "log_moment_slope_with_log_volume": 0.02, "hydrostatic_bulk_modulus_GPa": 121}, "ground_state": {"method": "r²SCAN+U", "program": "dft", "energy_above_hull_meV_per_atom": 16, "band_gap_eV": 0.79, "magnetic_order": "antiferromagnetic"}, "notes_on_the_results": {"notes": ["With 2% less and more volume (steps of 0.02 in ln V), and the shape and atoms relaxed, in the same magnetic order, the pressure changes by +2.52 and −2.33 GPa, which is a bulk modulus of 121 GPa. Each 1% of volume changes a by 0.44%, b by 0.20% and c by 0.37%, and the angles too.", "The r²SCAN+U gap changes by −18 meV when squeezed and by +23 meV when stretched, so dE/d ln V is 1.02 eV and dE/dP is −8.4 meV per GPa.", "The gap stays direct, so the least direct gap has nearly the same slope.", "The integral of the spin density's size, which is 0.89 μB per atom, changes by −0.04% when squeezed and by +0.04% when stretched, so d ln m/d ln V is 0.02."]}, "run_times": {"this_property": ["r²SCAN+U relaxation in a fixed cell, 9 runs (76 atoms, 54 k-points, spin-polarised): from 15 min (5 steps) to 53 min (9 steps) on 16 vCPUs (Intel Xeon), summing to 4.5 h.", "r²SCAN+U single point with band energies, 3 runs (76 atoms, 54 k-points, bands at 23 k-points, spin-polarised): 3.3 to 9.6 min each on 16 vCPUs (Intel Xeon), summing to 20 min.", "Together these used 77 vCPU-hours."]}}